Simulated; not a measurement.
{"formula": "LiPrSn", "space_group": "P6_3mc", "property": "optical response and colour of a metal", "method": {"name": "r²SCAN", "program": "our DFT code", "known_error": "In our tests on 21 metals, its reflectance near 633 nm missed the measured one by 4 percentage points in the median, but by 19 to 28 in copper, TiN and AuAl₂, and in an earlier test by 38 in VN."}, "notes": ["The spectrum is that of independent particles, without local fields or spin–orbit coupling. The free electrons' damping isn't calculated, but taken as 0.1 eV. The transitions between bands are smeared by 0.1 eV, and their lifetimes, which would smooth peaks and dips, are left out.", "A reflectance is a flat surface's at normal incidence, and the colour is that of its mirror reflection in daylight. They and ε are means over polarisations. The film is free-standing and has that mean ε, and the sunlight is AM1.5G. The sphere is far smaller than the wavelength, and a value for a range is a mean over photon energy. The dip is the lowest clear local minimum from 390 to 750 nm, and its place is only rough.", "The 4f electrons of Pr are held in the core, so every transition from or to them is missing.", "The lowest plasmon is taken as the first energy at which ε₁ rises through zero with an ε₂ under 2, or under 5 if that zero is sharp. The strongest peak of energy loss can lie far higher. Over 8 eV ε₁ often grazes zero, so the plasmon can be many eV wide, and another zero could have counted. Its energy hasn't been tested against measurement.", "The remaining notes are on the crystal's structure and ground state.", "Pr is calculated as trivalent, with its 4f electrons held in the core, so their moment and levels are left out. Its PAW file is pslibrary's, regenerated with an added f projector that was set by agreement with VASP.", "The ground state's values with spin–orbit coupling are our DFT code's without it, plus the changes that VASP finds in r²SCAN, since our DFT code can't add it with our PAW files that hold 4f electrons in the core."], "caution": "The crystal's structure or ground state is in some doubt; see the notes after the results.", "structure": {"cell": {"a": 9.56, "c": 7.826}, "sites": [["Li", "2b", "1/3", "2/3", 0], ["Li", "6c", 0.1667, 0.8333, 0.3947], ["Pr", "2a", 0, 0, 0.1788], ["Pr", "6c", 0.4898, 0.5102, 0.6837], ["Sn", "2b", "1/3", "2/3", 0.4157], ["Sn", "6c", 0.1667, 0.8333, 0.9476]], "relaxed_in": "r²SCAN", "starting_structure": "a calculated one from the Materials Project"}, "values": {"unscreened_plasma_energy_of_free_electrons_eV": 1.63, "least_unscreened_plasma_energy_over_polarisations_eV": 1.44, "polarisation_of_plasmon_and_onset": "across c", "lowest_plasmon_eV": 12.35, "interband_onset_eV": null, "reflectance_percent": {"450 nm": 38, "550 nm": 44, "633 nm": 50, "650 nm": 50}, "permittivity_at_633_nm": {"ε1": 1.4, "ε2": 18}, "dip_in_reflectance": {"wavelength_nm": 410, "reflectance_percent": 36}, "interband_ε2": {"0.5 eV": 15, "0.75 eV": 20, "1 eV": 18, "1.25 eV": 19, "1.5 eV": 18, "2 eV": 17, "3 eV": 9.3, "5 eV": 10}, "colour_CIELAB": {"L*": 73, "a*": 3, "b*": 8, "C*": 8}, "sunlight_absorbed_by_an_opaque_piece_percent": 54, "daylight_through_a_10_nm_film_percent": 33, "width_of_hyperbolic_range_eV": 0.0, "absorption_of_a_small_sphere_in_water_um2_per_um3": {"400 to 700 nm": 18, "700 to 1350 nm": 5.4}, "mean_interband_ε2_from_800_to_2500_nm": 18}, "ground_state": {"method": "r²SCAN", "program": "our DFT code", "energy_above_hull_meV_per_atom": 0, "magnetic_order_without_4f_moments": "none"}, "notes_on_the_results": {"notes": ["The free electrons' plasma energy is 1.63 eV (1.7 across c and 1.4 along c). The plasmon is given for light polarised across c, where the crystal conducts best. That polarisation's ε₁ first rises through zero at 0.47 eV, but with an ε₂ of 18 that is too damped to count as a plasmon. The lowest zero that is sharp, or has little loss, is the plasmon at 12.35 eV.", "Up to 8 eV, the mean ε₂ of the transitions between bands has a local peak of 11 at 4.6 eV. For light polarised across c, the ε₂ of the transitions between bands is already over 1 at 0.3 eV, the lowest energy that is looked at, so no onset is given. A clear window, in which it stays under 1 just above the plasmon, is looked for only where the plasmon lies under 5 eV.", "At 633 nm, by axis, ε is 2.4 + 14i across c and −0.73 + 26i along c. Depending on the polarisation, it reflects 45% across c and 58% along c, a contrast of 13 points.", "The absorption of a small sphere of it in water has no strong, clear peak between 0.5 and 5 eV, but rises to 53 μm² per μm³ by 5 eV. The sphere's plasmon needs ε₁ near −3.5 and a small ε₂.", "From 4.19 eV to 4.75 eV, ε₁ is negative for one polarisation and positive for another, and that is the widest of several such stretches. But to count as hyperbolic it has to be larger in size than ε₂ in both, and no such range is 0.05 eV wide. Within that stretch it comes nearest at 4.36 eV, where ε is 2.4 + 11i across c and −1.2 + 10i along c.", "The remaining notes are on the crystal's structure and ground state.", "Only estimates put some other structures of this formula higher, so one may still be lower. They rest partly on a stored DFT result in VASP's r²SCAN, shifted by a fit to the scale of our DFT code's r²SCAN, and partly on a structure that a learned potential relaxed, and DFT didn't.", "The ground state's bands, in r²SCAN, touch or overlap only slightly, and that functional can close a real gap."]}, "run_times": {"this_property": ["Our DFT code, r²SCAN single point with independent-particle optics (24 atoms, 150 k-points, 323 bands, k·p interpolation between the k-points): 99 s on 16 vCPUs (AMD EPYC)."]}}